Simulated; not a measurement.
{"formula": "BiVO4", "space_group": "I4_1/a", "property": "the gap in a hybrid made for molecules, with unscreened exchange at long range", "method": {"name": "a long-range corrected hybrid, starting from the crystal as relaxed in r²SCAN", "program": "dft", "settings": {"hybrid": "CAM-B3LYP"}, "run_in": "CAM-B3LYP", "as_run": ["The DFT code calculated the crystal as relaxed in r²SCAN, with no atom moved, in CAM-B3LYP, which has 19% exact exchange at short range and 65% at long range, with parameters fitted to molecules."], "in_general": "CAM-B3LYP (Yanai et al., 2004) and LC-ωPBE (Vydrov and Scuseria, 2006) lack a crystal's screening. Spin–orbit coupling and zero-point motion are left out. Allowing for those, in our tests CAM-B3LYP's gaps were 1 to 3 eV too wide in semiconductors and main-group oxides, and LC-ωPBE's 4 to 5, reaching 5 and 7 with partly filled d shells. CAM-B3LYP was within about 1 eV in alkali halides and alkaline-earth fluorides. The DFT code gives the levels and the moments. Our own scripts find the band edges, taking levels between the k-mesh's points from a like hybrid of shorter range.", "caveats": ["Spin–orbit coupling, which is left out, may narrow this gap. In our tests on 266 insulators with bismuth, pooled over methods from PBE and r²SCAN to hybrids and G₀W₀, it took 0.45 eV off the gap in the median, and up to 1.7."]}, "notes": ["The DFT code calculated the crystal as relaxed in r²SCAN, with no atom moved, in CAM-B3LYP, which has 19% exact exchange at short range and 65% at long range, with parameters fitted to molecules."], "values": {"band_gap_by_CAM-B3LYP_in_eV": 6.17}, "structure": {"origin_choice": 2, "cell": {"a": 5.121, "c": 11.624}, "sites": [["Bi", "4a", 0, 0.25, 0.125], ["V", "4b", 0, 0.25, 0.625], ["O", "16f", 0.1391, -0.001, 0.2963]], "relaxed_in": "r²SCAN", "starting_structure": "a calculated one from the Materials Project"}, "notes_on_the_results": {"notes": ["Band gap (CAM-B3LYP): 6.17 eV, indirect, from a point near k = (0.32, 0.35, 0) to a point near k = (0.09, 0.5, 0). The least direct gap is 6.25 eV, at a point near k = (0.11, 0.46, 0). Spin–orbit coupling, which is left out, may narrow this gap. In our tests on 266 insulators with bismuth, pooled over methods from PBE and r²SCAN to hybrids and G₀W₀, it took 0.45 eV off the gap in the median, and up to 1.7. r²SCAN's own gap is 2.42 eV, and its least direct gap is 2.49 eV. Here k is in the reciprocal axes of the conventional cell."]}, "run_times": {"this_calculation": ["CAM-B3LYP single point (12 atoms, 75 k-points): 24 s on 16 vCPUs (Intel Xeon).", "The DFT code, double-range-separated hybrid single point with band energies (12 atoms, 75 k-points, bands at 7 k-points): 45 s on 16 vCPUs (AMD EPYC).", "Together these used 18 vCPU-minutes."]}}